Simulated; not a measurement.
{"material": "amorphous Si₀.₉Ca₀.₁O₁.₉ on 4H-SiC", "family": "amorphous insulators on GaN and silicon carbide", "design": {"channel": "4H-SiC", "host": "Si", "guest": "Ca", "share": 0.1, "nitrogen": 0}, "what": "one periodic stack of amorphous Si₀.₉Ca₀.₁O₁.₉ and 4H-SiC(0001), with two interfaces", "formula": "Ca4C120H24O84Si154", "method": "Quenched from the melt with the learned potential PET-MAD, and partly relaxed in r²SCAN with the channel's inner planes held. The barriers use this stack's line-up, HSE06 edges for the channel, and dielectric-dependent PBE0 edges for the vibrating glass. The channel is two mirrored halves, whose backs are capped with hydrogen and face each other across a gap.", "check_against_measurements": {"summary": "Barriers for holes were compared with 18 photoemission values from three groups, mostly of simple oxides on GaN. A change of insulator within one group's values was 0.63 eV off, against 1.03 eV for predicting no change, but among the metal oxides alone it was hardly better than predicting no change. Barriers for electrons failed the same check (1.6 eV off, no better than no change), and oxynitrides, the interface's own dipole and the other properties are unchecked.", "properties": {"barrier for holes": {"bar": "missed, with an error in a change of 0.63 eV, where 0.5 was allowed and predicting no change gives 1.03", "least_change_taken_as_resolved": "0.65 eV"}}, "failed": {"barrier for electrons": "an error in a change of 1.63 eV, against a bar of 0.50 and 1.60 for predicting no change"}}, "known_limit": "Against 12 measured cases on GaN and SiC, ten of this method's conduction edges were within about 0.8 eV, as often high as low. MgO's was about 3 eV too low, and that of an oxide of Al and Ti 1.5 eV too high. So a change in the barrier for electrons between insulators was no better than predicting none.", "caveats": ["By our own rule, a cell is partly crystallised if its cations' strongest Bragg peak is over half a perfect crystal's. Glassy ones have 0.15 to 0.4 of it, and some lie between.", "The hybrid's gaps of these glasses can miss those of real films by about 2 eV either way. Silica's is 9.9 eV against a measured 8.9 (Afanas'ev and Stesmans, 2000), and MgO's barriers on GaN are 2.3 eV for holes and 0.1 for electrons, against a measured 1.2 and 2.8 (Supardan and colleagues, 2019)."], "against_photoemission": "This very pair wasn't compared. In the check's SiO₂ on 4H-SiC, the insulator's conduction edge over the channel's valence edge is 0.13 eV above one group's measured value, and the barrier for holes is 0.88 eV above one group's measured value. This design may miss by another amount.", "quench_ps": 13.8, "partly_crystallised": false, "strongest_bragg_peak_of_the_cations": 0.202, "barriers_ev": {"electrons": 3.122, "holes": 2.403}, "r2scan_gap_at_one_k_point_ev": 1.402, "largest_force_left_ev_angstrom": 0.129, "structure_from_learned_potential": {"lattice_angstrom": [[9.228, 5.328, 0.0], [-9.228, 5.328, 0.0], [0.0, 0.0, 47.468]], "sites_fractional": [["Si", 0.0102, 0.4968, 0.5792], ["Si", 0.1647, 0.8319, 0.577], ["Si", 0.0001, 0.9971, 0.5771], ["Si", 0.1677, 0.3301, 0.5754], ["Si", 0.335, 0.6716, 0.5747], ["Si", 0.3356, 0.169, 0.5778], ["Si", 0.498, 0.5079, 0.5804], ["Si", 0.6743, 0.834, 0.5762], ["Si", 0.5029, 0.9962, 0.5777], ["Si", 0.6665, 0.3347, 0.577], ["Si", 0.835, 0.6661, 0.5768], ["Si", 0.8342, 0.1631, 0.5781], ["C", 0.1655, 0.6664, 0.5635], ["C", 0.3359, 1.0, 0.5652], ["C", 0.1675, 0.1631, 0.564], ["C", 0.3335, 0.5018, 0.564], ["C", 0.5065, 0.8344, 0.5632], ["C", 0.5, 0.3391, 0.5653], ["C", 0.6664, 0.6638, 0.564], ["C", 0.8367, 0.0015, 0.5633], ["C", 0.6673, 0.1659, 0.5651], ["C", 0.8399, 0.4996, 0.5659], ["C", 0.0005, 0.8326, 0.5632], ["C", 0.9994, 0.3296, 0.564], ["Si", 0.1654, 0.6661, 0.524], ["Si", 0.3338, 0.0001, 0.5247], ["Si", 0.1665, 0.1655, 0.5242], ["Si", 0.3341, 0.5004, 0.5242], ["Si", 0.5015, 0.8338, 0.5238], ["Si", 0.4998, 0.3352, 0.5249], ["Si", 0.6658, 0.6654, 0.5244], ["Si", 0.834, 0.0005, 0.524], ["Si", 0.6667, 0.1662, 0.5247], ["Si", 0.8352, 0.5002, 0.525], ["Si", 1.0, 0.8333, 0.524], ["Si", 0.9993, 0.3326, 0.5243], ["C", 0.1667, 0.5, 0.5111], ["C", 0.3333, 0.8333, 0.5111], ["C", 0.1667, 1.0, 0.5111], ["C", 0.3333, 0.3333, 0.5111], ["C", 0.5, 0.6667, 0.5111], ["C", 0.5, 0.1667, 0.5111], ["C", 0.6667, 0.5, 0.5111], ["C", 0.8333, 0.8333, 0.5111], ["C", 0.6667, 1.0, 0.5111], ["C", 0.8333, 0.3333, 0.5111], ["C", 0.0, 0.6667, 0.5111], ["C", 0.0, 0.1667, 0.5111], ["Si", 0.1667, 0.5, 0.4712], ["Si", 0.3333, 0.8333, 0.4712], ["Si", 0.1667, 1.0, 0.4712], ["Si", 0.3333, 0.3333, 0.4712], ["Si", 0.5, 0.6667, 0.4712], ["Si", 0.5, 0.1667, 0.4712], ["Si", 0.6667, 0.5, 0.4712], ["Si", 0.8333, 0.8333, 0.4712], ["Si", 0.6667, 1.0, 0.4712], ["Si", 0.8333, 0.3333, 0.4712], ["Si", 0.0, 0.6667, 0.4712], ["Si", 0.0, 0.1667, 0.4712], ["C", 0.1667, 0.6667, 0.4579], ["C", 0.3333, 0.0, 0.4579], ["C", 0.1667, 0.1667, 0.4579], ["C", 0.3333, 0.5, 0.4579], ["C", 0.5, 0.8333, 0.4579], ["C", 0.5, 0.3333, 0.4579], ["C", 0.6667, 0.6667, 0.4579], ["C", 0.8333, 0.0, 0.4579], ["C", 0.6667, 0.1667, 0.4579], ["C", 0.8333, 0.5, 0.4579], ["C", 0.0, 0.8333, 0.4579], ["C", 0.0, 0.3333, 0.4579], ["Si", 0.1667, 0.6667, 0.4182], ["Si", 0.3333, 0.0, 0.4182], ["Si", 0.1667, 0.1667, 0.4182], ["Si", 0.3333, 0.5, 0.4182], ["Si", 0.5, 0.8333, 0.4182], ["Si", 0.5, 0.3333, 0.4182], ["Si", 0.6667, 0.6667, 0.4182], ["Si", 0.8333, 0.0, 0.4182], ["Si", 0.6667, 0.1667, 0.4182], ["Si", 0.8333, 0.5, 0.4182], ["Si", 0.0, 0.8333, 0.4182], ["Si", 0.0, 0.3333, 0.4182], ["C", 1.0, 0.5, 0.405], ["C", 0.1667, 0.8333, 0.405], ["C", 0.0, 0.0, 0.405], ["C", 0.1667, 0.3333, 0.405], ["C", 0.3333, 0.6667, 0.405], ["C", 0.3333, 0.1667, 0.405], ["C", 0.5, 0.5, 0.405], ["C", 0.6667, 0.8333, 0.405], ["C", 0.5, 1.0, 0.405], ["C", 0.6667, 0.3333, 0.405], ["C", 0.8333, 0.6667, 0.405], ["C", 0.8333, 0.1667, 0.405], ["Si", 1.0, 0.5, 0.3651], ["Si", 0.1667, 0.8333, 0.3651], ["Si", 0.0, 0.0, 0.3651], ["Si", 0.1667, 0.3333, 0.3651], ["Si", 0.3333, 0.6667, 0.3651], ["Si", 0.3333, 0.1667, 0.3651], ["Si", 0.5, 0.5, 0.3651], ["Si", 0.6667, 0.8333, 0.3651], ["Si", 0.5, 1.0, 0.3651], ["Si", 0.6667, 0.3333, 0.3651], ["Si", 0.8333, 0.6667, 0.3651], ["Si", 0.8333, 0.1667, 0.3651], ["C", 0.1667, 0.6667, 0.3519], ["C", 0.3333, 0.0, 0.3519], ["C", 0.1667, 0.1667, 0.3519], ["C", 0.3333, 0.5, 0.3519], ["C", 0.5, 0.8333, 0.3519], ["C", 0.5, 0.3333, 0.3519], ["C", 0.6667, 0.6667, 0.3519], ["C", 0.8333, 0.0, 0.3519], ["C", 0.6667, 0.1667, 0.3519], ["C", 0.8333, 0.5, 0.3519], ["C", 0.0, 0.8333, 0.3519], ["C", 0.0, 0.3333, 0.3519], ["H", 0.1667, 0.6667, 0.3293], ["H", 0.3333, 0.0, 0.3293], ["H", 0.1667, 0.1667, 0.3293], ["H", 0.3333, 0.5, 0.3293], ["H", 0.5, 0.8333, 0.3293], ["H", 0.5, 0.3333, 0.3293], ["H", 0.6667, 0.6667, 0.3293], ["H", 0.8333, 0.0, 0.3293], ["H", 0.6667, 0.1667, 0.3293], ["H", 0.8333, 0.5, 0.3293], ["H", 0.0, 0.8333, 0.3293], ["H", 0.0, 0.3333, 0.3293], ["Si", 0.001, 0.5027, 0.9966], ["Si", 0.1612, 0.8333, 0.9998], ["Si", 0.9987, 0.9994, 0.0008], ["Si", 0.1703, 0.3426, 0.9997], ["Si", 0.3343, 0.6698, 0.0015], ["Si", 0.3346, 0.17, 0.0063], ["Si", 0.4979, 0.5058, 0.9997], ["Si", 0.6663, 0.8396, 0.9986], ["Si", 0.5041, 0.0039, 0.0001], ["Si", 0.6739, 0.3398, 0.998], ["Si", 0.8355, 0.6715, 0.0015], ["Si", 0.8332, 0.1686, 0.9993], ["C", 0.1664, 0.67, 0.0127], ["C", 0.3338, 0.0014, 0.0119], ["C", 0.1671, 0.1706, 0.0123], ["C", 0.3341, 0.5028, 0.015], ["C", 0.5014, 0.8377, 0.0138], ["C", 0.5032, 0.338, 0.0115], ["C", 0.6655, 0.6709, 0.0122], ["C", 0.8338, 0.0024, 0.013], ["C", 0.6682, 0.1719, 0.013], ["C", 0.8348, 0.5031, 0.0128], ["C", 0.0012, 0.8371, 0.0153], ["C", 0.0002, 0.3346, 0.0121], ["Si", 0.1655, 0.6665, 0.0526], ["Si", 0.3333, 0.9993, 0.0534], ["Si", 0.1661, 0.1675, 0.0535], ["Si", 0.3333, 0.5007, 0.0537], ["Si", 0.5008, 0.8341, 0.0532], ["Si", 0.5014, 0.3348, 0.0532], ["Si", 0.6661, 0.6681, 0.0526], ["Si", 0.8329, 1.0, 0.0529], ["Si", 0.6678, 0.1682, 0.0528], ["Si", 0.8341, 0.5001, 0.0525], ["Si", 0.9998, 0.8333, 0.0538], ["Si", 0.9999, 0.334, 0.0523], ["C", 0.1667, 0.5, 0.0662], ["C", 0.3333, 0.8333, 0.0662], ["C", 0.1667, 1.0, 0.0662], ["C", 0.3333, 0.3333, 0.0662], ["C", 0.5, 0.6667, 0.0662], ["C", 0.5, 0.1667, 0.0662], ["C", 0.6667, 0.5, 0.0662], ["C", 0.8333, 0.8333, 0.0662], ["C", 0.6667, 1.0, 0.0662], ["C", 0.8333, 0.3333, 0.0662], ["C", 0.0, 0.6667, 0.0662], ["C", 0.0, 0.1667, 0.0662], ["Si", 0.1667, 0.5, 0.1061], ["Si", 0.3333, 0.8333, 0.1061], ["Si", 0.1667, 1.0, 0.1061], ["Si", 0.3333, 0.3333, 0.1061], ["Si", 0.5, 0.6667, 0.1061], ["Si", 0.5, 0.1667, 0.1061], ["Si", 0.6667, 0.5, 0.1061], ["Si", 0.8333, 0.8333, 0.1061], ["Si", 0.6667, 1.0, 0.1061], ["Si", 0.8333, 0.3333, 0.1061], ["Si", 0.0, 0.6667, 0.1061], ["Si", 0.0, 0.1667, 0.1061], ["C", 0.1667, 0.6667, 0.1194], ["C", 0.3333, 0.0, 0.1194], ["C", 0.1667, 0.1667, 0.1194], ["C", 0.3333, 0.5, 0.1194], ["C", 0.5, 0.8333, 0.1194], ["C", 0.5, 0.3333, 0.1194], ["C", 0.6667, 0.6667, 0.1194], ["C", 0.8333, 0.0, 0.1194], ["C", 0.6667, 0.1667, 0.1194], ["C", 0.8333, 0.5, 0.1194], ["C", 0.0, 0.8333, 0.1194], ["C", 0.0, 0.3333, 0.1194], ["Si", 0.1667, 0.6667, 0.1591], ["Si", 0.3333, 0.0, 0.1591], ["Si", 0.1667, 0.1667, 0.1591], ["Si", 0.3333, 0.5, 0.1591], ["Si", 0.5, 0.8333, 0.1591], ["Si", 0.5, 0.3333, 0.1591], ["Si", 0.6667, 0.6667, 0.1591], ["Si", 0.8333, 0.0, 0.1591], ["Si", 0.6667, 0.1667, 0.1591], ["Si", 0.8333, 0.5, 0.1591], ["Si", 0.0, 0.8333, 0.1591], ["Si", 0.0, 0.3333, 0.1591], ["C", 1.0, 0.5, 0.1723], ["C", 0.1667, 0.8333, 0.1723], ["C", 0.0, 0.0, 0.1723], ["C", 0.1667, 0.3333, 0.1723], ["C", 0.3333, 0.6667, 0.1723], ["C", 0.3333, 0.1667, 0.1723], ["C", 0.5, 0.5, 0.1723], ["C", 0.6667, 0.8333, 0.1723], ["C", 0.5, 1.0, 0.1723], ["C", 0.6667, 0.3333, 0.1723], ["C", 0.8333, 0.6667, 0.1723], ["C", 0.8333, 0.1667, 0.1723], ["Si", 1.0, 0.5, 0.2122], ["Si", 0.1667, 0.8333, 0.2122], ["Si", 0.0, 0.0, 0.2122], ["Si", 0.1667, 0.3333, 0.2122], ["Si", 0.3333, 0.6667, 0.2122], ["Si", 0.3333, 0.1667, 0.2122], ["Si", 0.5, 0.5, 0.2122], ["Si", 0.6667, 0.8333, 0.2122], ["Si", 0.5, 1.0, 0.2122], ["Si", 0.6667, 0.3333, 0.2122], ["Si", 0.8333, 0.6667, 0.2122], ["Si", 0.8333, 0.1667, 0.2122], ["C", 0.1667, 0.6667, 0.2255], ["C", 0.3333, 0.0, 0.2255], ["C", 0.1667, 0.1667, 0.2255], ["C", 0.3333, 0.5, 0.2255], ["C", 0.5, 0.8333, 0.2255], ["C", 0.5, 0.3333, 0.2255], ["C", 0.6667, 0.6667, 0.2255], ["C", 0.8333, 0.0, 0.2255], ["C", 0.6667, 0.1667, 0.2255], ["C", 0.8333, 0.5, 0.2255], ["C", 0.0, 0.8333, 0.2255], ["C", 0.0, 0.3333, 0.2255], ["H", 0.1667, 0.6667, 0.248], ["H", 0.3333, 0.0, 0.248], ["H", 0.1667, 0.1667, 0.248], ["H", 0.3333, 0.5, 0.248], ["H", 0.5, 0.8333, 0.248], ["H", 0.5, 0.3333, 0.248], ["H", 0.6667, 0.6667, 0.248], ["H", 0.8333, 0.0, 0.248], ["H", 0.6667, 0.1667, 0.248], ["H", 0.8333, 0.5, 0.248], ["H", 0.0, 0.8333, 0.248], ["H", 0.0, 0.3333, 0.248], ["O", 0.8138, 0.3083, 0.9142], ["O", 0.7839, 0.2907, 0.6519], ["O", 0.0714, 0.3794, 0.7329], ["Si", 0.4956, 0.898, 0.8039], ["Ca", 0.0017, 0.9617, 0.7463], ["Si", 0.712, 0.3716, 0.9298], ["O", 0.8253, 0.6299, 0.6993], ["O", 0.3586, 0.2869, 0.6646], ["Si", 0.7243, 0.6557, 0.7695], ["O", 0.0598, 0.6606, 0.7247], ["O", 0.3272, 0.3965, 0.7319], ["O", 0.7006, 0.5377, 0.7939], ["Si", 0.7527, 0.0745, 0.7018], ["Si", 0.5561, 0.3747, 0.7989], ["O", 0.9763, 0.9822, 0.8607], ["O", 0.3214, 0.5318, 0.9205], ["O", 0.3343, 0.1797, 0.6118], ["Si", 0.2394, 0.4731, 0.7423], ["O", 0.7458, 0.8085, 0.7797], ["O", 0.5675, 0.2371, 0.9142], ["O", 0.6202, 0.2801, 0.8141], ["O", 0.7415, 0.7803, 0.8359], ["O", 0.7661, 0.2333, 0.7061], ["O", 0.769, 0.5338, 0.9201], ["Si", 0.446, 0.5916, 0.6448], ["O", 0.0192, 0.2912, 0.6535], ["O", 0.8393, 0.6958, 0.8758], ["Ca", 0.3795, 0.575, 0.8762], ["Si", 0.8503, 0.1886, 0.6461], ["Si", 0.9664, 0.2176, 0.7461], ["O", 0.6598, 0.3394, 0.6106], ["O", 0.9806, 0.9728, 0.6116], ["O", 0.3243, 0.8923, 0.7321], ["Si", 0.9105, 0.6694, 0.9036], ["O", 0.1973, 0.3658, 0.9657], ["O", 0.789, 0.4401, 0.7399], ["Si", 0.3496, 0.2791, 0.8458], ["Si", 0.1714, 0.8461, 0.6451], ["Si", 0.1274, 0.414, 0.6317], ["O", 0.8836, 0.086, 0.7217], ["O", 0.4229, 0.181, 0.8537], ["O", 0.0022, 0.9865, 0.9665], ["Si", 0.543, 0.1545, 0.8397], ["O", 0.1821, 0.6906, 0.7737], ["Ca", 0.0712, 0.4767, 0.9176], ["O", 0.9627, 0.8237, 0.921], ["O", 0.5126, 0.7663, 0.6478], ["O", 0.5006, 0.912, 0.77], ["O", 0.0423, 0.6453, 0.9012], ["O", 0.3425, 0.6562, 0.9678], ["O", 0.0601, 0.1709, 0.7635], ["O", 0.044, 0.485, 0.6133], ["O", 0.4835, 0.3252, 0.7677], ["Si", 0.9284, 0.7817, 0.6813], ["O", 0.6361, 0.1412, 0.8662], ["O", 0.5935, 0.5837, 0.7473], ["O", 0.5085, 0.5595, 0.6734], ["Si", 0.2367, 0.6057, 0.7955], ["O", 0.7015, 0.8366, 0.6103], ["O", 0.2713, 0.5169, 0.6492], ["O", 0.6568, 0.9456, 0.8136], ["O", 0.8329, 0.8141, 0.658], ["Si", 0.6631, 0.1702, 0.8999], ["Si", 0.4974, 0.9789, 0.7397], ["O", 0.1495, 0.4842, 0.8716], ["Si", 0.4812, 0.414, 0.74], ["Si", 0.2157, 0.7217, 0.7395], ["Si", 0.6605, 0.0086, 0.951], ["Si", 0.837, 0.8278, 0.6245], ["O", 0.1705, 0.3269, 0.6094], ["O", 0.9848, 0.7783, 0.8271], ["O", 0.5187, 0.005, 0.9659], ["O", 0.5962, 0.9573, 0.7157], ["O", 0.3351, 0.694, 0.6084], ["O", 0.8312, 0.2327, 0.7596], ["Si", 0.0302, 0.11, 0.8369], ["Si", 0.8896, 0.6037, 0.7277], ["O", 0.6477, 0.4303, 0.6609], ["O", 0.8318, 0.1486, 0.6126], ["O", 0.4958, 0.1561, 0.6505], ["O", 0.8347, 0.6847, 0.611], ["O", 0.2718, 0.5028, 0.776], ["O", 0.4501, 0.3911, 0.8201], ["Si", 0.7361, 0.2695, 0.7376], ["O", 0.198, 0.1724, 0.8298], ["O", 0.8785, 0.701, 0.754], ["O", 0.887, 0.411, 0.8491], ["O", 0.663, 0.8657, 0.9641], ["O", 0.1084, 0.5074, 0.8169], ["O", 0.0286, 0.7374, 0.6619], ["O", 0.4603, 0.004, 0.8219], ["O", 0.4795, 0.5063, 0.9655], ["Si", 0.7693, 0.8895, 0.8103], ["O", 0.4884, 0.5344, 0.6151], ["O", 0.1548, 0.8266, 0.6111], ["O", 0.8531, 0.6984, 0.9679], ["O", 0.6483, 0.027, 0.9173], ["O", 0.5047, 0.9734, 0.6122], ["Si", 0.34, 0.5156, 0.9525], ["O", 0.6769, 0.3464, 0.9638], ["Si", 0.6477, 0.3025, 0.6434], ["Si", 0.8985, 0.811, 0.8503], ["Si", 0.9929, 0.8384, 0.9535], ["O", 0.9994, 0.2397, 0.8436], ["O", 0.2931, 0.6329, 0.7287], ["Si", 0.5108, 0.412, 0.6786], ["O", 0.3481, 0.3684, 0.8714], ["O", 0.3801, 0.729, 0.8121], ["O", 0.1412, 0.8435, 0.9658], ["O", 0.2074, 0.0069, 0.654], ["O", 0.9315, 0.0229, 0.8094], ["O", 0.0092, 0.9047, 0.7037], ["O", 0.7744, 0.0548, 0.6686], ["Ca", 0.9128, 0.558, 0.8161], ["Si", 0.0326, 0.4066, 0.8476], ["O", 0.5286, 0.372, 0.7108], ["Si", 0.3448, 0.1566, 0.6451], ["Si", 0.4216, 0.8253, 0.631], ["O", 0.807, 0.146, 0.965], ["O", 0.5656, 0.1533, 0.7435], ["O", 0.0004, 0.4978, 0.9636], ["O", 0.3101, 0.8303, 0.6531]]}, "structure_after_r2scan": {"lattice_angstrom": [[9.228, 5.328, 0.0], [-9.228, 5.328, 0.0], [0.0, 0.0, 47.468]], "sites_fractional": [["Si", 0.0075, 0.4946, 0.579], ["Si", 0.1625, 0.8295, 0.5769], ["Si", 0.9978, 0.9953, 0.5771], ["Si", 0.1653, 0.3283, 0.5755], ["Si", 0.3326, 0.669, 0.5746], ["Si", 0.3328, 0.1663, 0.5778], ["Si", 0.4957, 0.5053, 0.5802], ["Si", 0.672, 0.832, 0.5762], ["Si", 0.5002, 0.9936, 0.5777], ["Si", 0.6641, 0.3327, 0.5774], ["Si", 0.833, 0.6644, 0.5768], ["Si", 0.8319, 0.1614, 0.5778], ["C", 0.1637, 0.6645, 0.5634], ["C", 0.3338, 0.9981, 0.5653], ["C", 0.1657, 0.1617, 0.5641], ["C", 0.3314, 0.4996, 0.564], ["C", 0.5043, 0.8322, 0.5632], ["C", 0.498, 0.3364, 0.5654], ["C", 0.6645, 0.662, 0.564], ["C", 0.8345, 0.9998, 0.5633], ["C", 0.6651, 0.1645, 0.5653], ["C", 0.8372, 0.4974, 0.5661], ["C", 0.9989, 0.8309, 0.5632], ["C", 0.9975, 0.3278, 0.5638], ["Si", 0.1651, 0.6657, 0.5241], ["Si", 0.3335, 0.9998, 0.5248], ["Si", 0.166, 0.165, 0.5243], ["Si", 0.3337, 0.5, 0.5243], ["Si", 0.5014, 0.8335, 0.5239], ["Si", 0.4994, 0.3347, 0.525], ["Si", 0.6654, 0.665, 0.5244], ["Si", 0.8338, 0.0003, 0.5241], ["Si", 0.6663, 0.1659, 0.5248], ["Si", 0.8349, 0.4998, 0.5251], ["Si", 0.9998, 0.833, 0.5241], ["Si", 0.9989, 0.3323, 0.5243], ["C", 0.1667, 0.5, 0.5111], ["C", 0.3333, 0.8333, 0.5111], ["C", 0.1667, 1.0, 0.5111], ["C", 0.3333, 0.3333, 0.5111], ["C", 0.5, 0.6667, 0.5111], ["C", 0.5, 0.1667, 0.5111], ["C", 0.6667, 0.5, 0.5111], ["C", 0.8333, 0.8333, 0.5111], ["C", 0.6667, 1.0, 0.5111], ["C", 0.8333, 0.3333, 0.5111], ["C", 0.0, 0.6667, 0.5111], ["C", 0.0, 0.1667, 0.5111], ["Si", 0.1667, 0.5, 0.4712], ["Si", 0.3333, 0.8333, 0.4712], ["Si", 0.1667, 1.0, 0.4712], ["Si", 0.3333, 0.3333, 0.4712], ["Si", 0.5, 0.6667, 0.4712], ["Si", 0.5, 0.1667, 0.4712], ["Si", 0.6667, 0.5, 0.4712], ["Si", 0.8333, 0.8333, 0.4712], ["Si", 0.6667, 1.0, 0.4712], ["Si", 0.8333, 0.3333, 0.4712], ["Si", 0.0, 0.6667, 0.4712], ["Si", 0.0, 0.1667, 0.4712], ["C", 0.1667, 0.6667, 0.4579], ["C", 0.3333, 0.0, 0.4579], ["C", 0.1667, 0.1667, 0.4579], ["C", 0.3333, 0.5, 0.4579], ["C", 0.5, 0.8333, 0.4579], ["C", 0.5, 0.3333, 0.4579], ["C", 0.6667, 0.6667, 0.4579], ["C", 0.8333, 0.0, 0.4579], ["C", 0.6667, 0.1667, 0.4579], ["C", 0.8333, 0.5, 0.4579], ["C", 0.0, 0.8333, 0.4579], ["C", 0.0, 0.3333, 0.4579], ["Si", 0.1667, 0.6667, 0.4182], ["Si", 0.3333, 0.0, 0.4182], ["Si", 0.1667, 0.1667, 0.4182], ["Si", 0.3333, 0.5, 0.4182], ["Si", 0.5, 0.8333, 0.4182], ["Si", 0.5, 0.3333, 0.4182], ["Si", 0.6667, 0.6667, 0.4182], ["Si", 0.8333, 0.0, 0.4182], ["Si", 0.6667, 0.1667, 0.4182], ["Si", 0.8333, 0.5, 0.4182], ["Si", 0.0, 0.8333, 0.4182], ["Si", 0.0, 0.3333, 0.4182], ["C", 1.0, 0.5, 0.405], ["C", 0.1667, 0.8333, 0.405], ["C", 0.0, 0.0, 0.405], ["C", 0.1667, 0.3333, 0.405], ["C", 0.3333, 0.6667, 0.405], ["C", 0.3333, 0.1667, 0.405], ["C", 0.5, 0.5, 0.405], ["C", 0.6667, 0.8333, 0.405], ["C", 0.5, 1.0, 0.405], ["C", 0.6667, 0.3333, 0.405], ["C", 0.8333, 0.6667, 0.405], ["C", 0.8333, 0.1667, 0.405], ["Si", 1.0, 0.5, 0.3651], ["Si", 0.1667, 0.8333, 0.3651], ["Si", 0.0, 0.0, 0.3651], ["Si", 0.1667, 0.3333, 0.3651], ["Si", 0.3333, 0.6667, 0.3651], ["Si", 0.3333, 0.1667, 0.3651], ["Si", 0.5, 0.5, 0.3651], ["Si", 0.6667, 0.8333, 0.3651], ["Si", 0.5, 1.0, 0.3651], ["Si", 0.6667, 0.3333, 0.3651], ["Si", 0.8333, 0.6667, 0.3651], ["Si", 0.8333, 0.1667, 0.3651], ["C", 0.1667, 0.6667, 0.3519], ["C", 0.3333, 0.0, 0.3519], ["C", 0.1667, 0.1667, 0.3519], ["C", 0.3333, 0.5, 0.3519], ["C", 0.5, 0.8333, 0.3519], ["C", 0.5, 0.3333, 0.3519], ["C", 0.6667, 0.6667, 0.3519], ["C", 0.8333, 0.0, 0.3519], ["C", 0.6667, 0.1667, 0.3519], ["C", 0.8333, 0.5, 0.3519], ["C", 0.0, 0.8333, 0.3519], ["C", 0.0, 0.3333, 0.3519], ["H", 0.1667, 0.6667, 0.3293], ["H", 0.3333, 0.0, 0.3293], ["H", 0.1667, 0.1667, 0.3293], ["H", 0.3333, 0.5, 0.3293], ["H", 0.5, 0.8333, 0.3293], ["H", 0.5, 0.3333, 0.3293], ["H", 0.6667, 0.6667, 0.3293], ["H", 0.8333, 0.0, 0.3293], ["H", 0.6667, 0.1667, 0.3293], ["H", 0.8333, 0.5, 0.3293], ["H", 0.0, 0.8333, 0.3293], ["H", 0.0, 0.3333, 0.3293], ["Si", 0.9995, 0.5, 0.9965], ["Si", 0.1599, 0.8315, 0.9995], ["Si", 0.9971, 0.9975, 0.0006], ["Si", 0.1691, 0.3403, 0.9998], ["Si", 0.3331, 0.6679, 0.0013], ["Si", 0.3333, 0.1684, 0.0061], ["Si", 0.4973, 0.5039, 0.9999], ["Si", 0.6651, 0.8373, 0.9988], ["Si", 0.5028, 0.0021, 0.0002], ["Si", 0.6719, 0.3376, 0.9982], ["Si", 0.8341, 0.6692, 0.0014], ["Si", 0.8318, 0.1666, 0.9993], ["C", 0.1656, 0.6684, 0.0124], ["C", 0.3325, 0.9998, 0.0119], ["C", 0.1657, 0.1685, 0.0123], ["C", 0.3332, 0.5014, 0.015], ["C", 0.4998, 0.8355, 0.0137], ["C", 0.502, 0.3362, 0.0118], ["C", 0.6649, 0.6692, 0.0123], ["C", 0.833, 0.0009, 0.0131], ["C", 0.6671, 0.1705, 0.013], ["C", 0.8336, 0.5014, 0.0127], ["C", 0.9999, 0.8352, 0.0151], ["C", 0.9991, 0.3327, 0.0121], ["Si", 0.1654, 0.6663, 0.0523], ["Si", 0.3331, 0.999, 0.0533], ["Si", 0.1658, 0.167, 0.0535], ["Si", 0.3331, 0.5006, 0.0536], ["Si", 0.5005, 0.8336, 0.053], ["Si", 0.5011, 0.3343, 0.0532], ["Si", 0.6659, 0.6678, 0.0526], ["Si", 0.8328, 0.9995, 0.0528], ["Si", 0.6677, 0.1679, 0.0527], ["Si", 0.834, 0.4997, 0.0524], ["Si", 0.9996, 0.8329, 0.0537], ["Si", 0.9997, 0.3335, 0.0522], ["C", 0.1667, 0.5, 0.0662], ["C", 0.3333, 0.8333, 0.0662], ["C", 0.1667, 1.0, 0.0662], ["C", 0.3333, 0.3333, 0.0662], ["C", 0.5, 0.6667, 0.0662], ["C", 0.5, 0.1667, 0.0662], ["C", 0.6667, 0.5, 0.0662], ["C", 0.8333, 0.8333, 0.0662], ["C", 0.6667, 1.0, 0.0662], ["C", 0.8333, 0.3333, 0.0662], ["C", 0.0, 0.6667, 0.0662], ["C", 0.0, 0.1667, 0.0662], ["Si", 0.1667, 0.5, 0.1061], ["Si", 0.3333, 0.8333, 0.1061], ["Si", 0.1667, 1.0, 0.1061], ["Si", 0.3333, 0.3333, 0.1061], ["Si", 0.5, 0.6667, 0.1061], ["Si", 0.5, 0.1667, 0.1061], ["Si", 0.6667, 0.5, 0.1061], ["Si", 0.8333, 0.8333, 0.1061], ["Si", 0.6667, 1.0, 0.1061], ["Si", 0.8333, 0.3333, 0.1061], ["Si", 0.0, 0.6667, 0.1061], ["Si", 0.0, 0.1667, 0.1061], ["C", 0.1667, 0.6667, 0.1194], ["C", 0.3333, 0.0, 0.1194], ["C", 0.1667, 0.1667, 0.1194], ["C", 0.3333, 0.5, 0.1194], ["C", 0.5, 0.8333, 0.1194], ["C", 0.5, 0.3333, 0.1194], ["C", 0.6667, 0.6667, 0.1194], ["C", 0.8333, 0.0, 0.1194], ["C", 0.6667, 0.1667, 0.1194], ["C", 0.8333, 0.5, 0.1194], ["C", 0.0, 0.8333, 0.1194], ["C", 0.0, 0.3333, 0.1194], ["Si", 0.1667, 0.6667, 0.1591], ["Si", 0.3333, 0.0, 0.1591], ["Si", 0.1667, 0.1667, 0.1591], ["Si", 0.3333, 0.5, 0.1591], ["Si", 0.5, 0.8333, 0.1591], ["Si", 0.5, 0.3333, 0.1591], ["Si", 0.6667, 0.6667, 0.1591], ["Si", 0.8333, 0.0, 0.1591], ["Si", 0.6667, 0.1667, 0.1591], ["Si", 0.8333, 0.5, 0.1591], ["Si", 0.0, 0.8333, 0.1591], ["Si", 0.0, 0.3333, 0.1591], ["C", 1.0, 0.5, 0.1723], ["C", 0.1667, 0.8333, 0.1723], ["C", 0.0, 0.0, 0.1723], ["C", 0.1667, 0.3333, 0.1723], ["C", 0.3333, 0.6667, 0.1723], ["C", 0.3333, 0.1667, 0.1723], ["C", 0.5, 0.5, 0.1723], ["C", 0.6667, 0.8333, 0.1723], ["C", 0.5, 1.0, 0.1723], ["C", 0.6667, 0.3333, 0.1723], ["C", 0.8333, 0.6667, 0.1723], ["C", 0.8333, 0.1667, 0.1723], ["Si", 1.0, 0.5, 0.2122], ["Si", 0.1667, 0.8333, 0.2122], ["Si", 0.0, 0.0, 0.2122], ["Si", 0.1667, 0.3333, 0.2122], ["Si", 0.3333, 0.6667, 0.2122], ["Si", 0.3333, 0.1667, 0.2122], ["Si", 0.5, 0.5, 0.2122], ["Si", 0.6667, 0.8333, 0.2122], ["Si", 0.5, 1.0, 0.2122], ["Si", 0.6667, 0.3333, 0.2122], ["Si", 0.8333, 0.6667, 0.2122], ["Si", 0.8333, 0.1667, 0.2122], ["C", 0.1667, 0.6667, 0.2255], ["C", 0.3333, 0.0, 0.2255], ["C", 0.1667, 0.1667, 0.2255], ["C", 0.3333, 0.5, 0.2255], ["C", 0.5, 0.8333, 0.2255], ["C", 0.5, 0.3333, 0.2255], ["C", 0.6667, 0.6667, 0.2255], ["C", 0.8333, 0.0, 0.2255], ["C", 0.6667, 0.1667, 0.2255], ["C", 0.8333, 0.5, 0.2255], ["C", 0.0, 0.8333, 0.2255], ["C", 0.0, 0.3333, 0.2255], ["H", 0.1667, 0.6667, 0.248], ["H", 0.3333, 0.0, 0.248], ["H", 0.1667, 0.1667, 0.248], ["H", 0.3333, 0.5, 0.248], ["H", 0.5, 0.8333, 0.248], ["H", 0.5, 0.3333, 0.248], ["H", 0.6667, 0.6667, 0.248], ["H", 0.8333, 0.0, 0.248], ["H", 0.6667, 0.1667, 0.248], ["H", 0.8333, 0.5, 0.248], ["H", 0.0, 0.8333, 0.248], ["H", 0.0, 0.3333, 0.248], ["O", 0.8069, 0.2995, 0.9153], ["O", 0.7753, 0.2832, 0.6521], ["O", 0.0486, 0.3491, 0.7333], ["Si", 0.4717, 0.8767, 0.8032], ["Ca", 0.0035, 0.9437, 0.7467], ["Si", 0.706, 0.3645, 0.9301], ["O", 0.813, 0.6172, 0.6983], ["O", 0.3483, 0.2762, 0.6652], ["Si", 0.7177, 0.6427, 0.7708], ["O", 0.0389, 0.6302, 0.7235], ["O", 0.3076, 0.3743, 0.7376], ["O", 0.6935, 0.5249, 0.7955], ["Si", 0.7322, 0.055, 0.7006], ["Si", 0.5488, 0.3621, 0.8003], ["O", 0.972, 0.9788, 0.8632], ["O", 0.3207, 0.5234, 0.9206], ["O", 0.3275, 0.1741, 0.6119], ["Si", 0.2107, 0.4451, 0.7454], ["O", 0.7525, 0.7983, 0.782], ["O", 0.5617, 0.2305, 0.9142], ["O", 0.6153, 0.2717, 0.8167], ["O", 0.7363, 0.7732, 0.8388], ["O", 0.7446, 0.2129, 0.7052], ["O", 0.761, 0.5259, 0.9196], ["Si", 0.4392, 0.5851, 0.6445], ["O", 0.0106, 0.2844, 0.6535], ["O", 0.8471, 0.6829, 0.8745], ["Ca", 0.3864, 0.5647, 0.8768], ["Si", 0.8419, 0.1818, 0.6458], ["Si", 0.9373, 0.1875, 0.746], ["O", 0.6544, 0.3378, 0.6111], ["O", 0.9773, 0.9701, 0.6116], ["O", 0.3018, 0.866, 0.731], ["Si", 0.9084, 0.6609, 0.9045], ["O", 0.1962, 0.3618, 0.9658], ["O", 0.7647, 0.4186, 0.7385], ["Si", 0.3368, 0.2634, 0.8466], ["Si", 0.1651, 0.8378, 0.6449], ["Si", 0.1197, 0.4073, 0.6317], ["O", 0.86, 0.0619, 0.7206], ["O", 0.4044, 0.1595, 0.8535], ["O", 0.9988, 0.9828, 0.9663], ["Si", 0.5291, 0.1375, 0.8404], ["O", 0.1545, 0.6744, 0.7733], ["Ca", 0.0694, 0.4672, 0.9179], ["O", 0.9554, 0.8164, 0.9208], ["O", 0.5066, 0.7598, 0.6478], ["O", 0.4801, 0.8957, 0.7695], ["O", 0.0419, 0.6398, 0.904], ["O", 0.3405, 0.6515, 0.9675], ["O", 0.0247, 0.1373, 0.7645], ["O", 0.039, 0.4805, 0.6132], ["O", 0.479, 0.3114, 0.7691], ["Si", 0.9213, 0.7698, 0.6811], ["O", 0.6224, 0.1252, 0.867], ["O", 0.577, 0.5723, 0.7508], ["O", 0.4996, 0.5514, 0.6732], ["Si", 0.1986, 0.5886, 0.7967], ["O", 0.6987, 0.8338, 0.6103], ["O", 0.2644, 0.5103, 0.6491], ["O", 0.6258, 0.9058, 0.8133], ["O", 0.8304, 0.8098, 0.6581], ["Si", 0.6569, 0.1623, 0.9004], ["Si", 0.4753, 0.9572, 0.7385], ["O", 0.1607, 0.4916, 0.8713], ["Si", 0.4679, 0.403, 0.7424], ["Si", 0.1928, 0.6968, 0.7394], ["Si", 0.6583, 0.0044, 0.9514], ["Si", 0.8342, 0.8252, 0.6245], ["O", 0.164, 0.3217, 0.6094], ["O", 0.9809, 0.7823, 0.8267], ["O", 0.5171, 0.0021, 0.9659], ["O", 0.5744, 0.9367, 0.7145], ["O", 0.3314, 0.6897, 0.6083], ["O", 0.8031, 0.2068, 0.7586], ["Si", 0.0191, 0.1066, 0.8392], ["Si", 0.8706, 0.5822, 0.7267], ["O", 0.636, 0.418, 0.6624], ["O", 0.8271, 0.146, 0.6123], ["O", 0.4874, 0.1475, 0.6502], ["O", 0.8318, 0.6825, 0.611], ["O", 0.2237, 0.472, 0.7794], ["O", 0.4409, 0.3771, 0.8213], ["Si", 0.7115, 0.2476, 0.7366], ["O", 0.1842, 0.1643, 0.8304], ["O", 0.8627, 0.6812, 0.7529], ["O", 0.8806, 0.3998, 0.8586], ["O", 0.6608, 0.8615, 0.9642], ["O", 0.0713, 0.5006, 0.8193], ["O", 0.0215, 0.7264, 0.6614], ["O", 0.4502, 0.9921, 0.8213], ["O", 0.4792, 0.5034, 0.9656], ["Si", 0.7569, 0.8758, 0.8121], ["O", 0.4837, 0.5294, 0.615], ["O", 0.1506, 0.821, 0.611], ["O", 0.8509, 0.6949, 0.9678], ["O", 0.6443, 0.0201, 0.9176], ["O", 0.5004, 0.9682, 0.6122], ["Si", 0.339, 0.5107, 0.9527], ["O", 0.6711, 0.3427, 0.9639], ["Si", 0.6392, 0.2953, 0.6437], ["Si", 0.8992, 0.8119, 0.8513], ["Si", 0.99, 0.8352, 0.9534], ["O", 0.9945, 0.2387, 0.8469], ["O", 0.2717, 0.6054, 0.7314], ["Si", 0.4986, 0.4032, 0.6793], ["O", 0.3386, 0.351, 0.8728], ["O", 0.3477, 0.7119, 0.8115], ["O", 0.1383, 0.8406, 0.9655], ["O", 0.1993, 0.9979, 0.654], ["O", 0.9086, 0.0224, 0.8133], ["O", 0.0045, 0.8892, 0.7039], ["O", 0.7612, 0.0438, 0.6673], ["Ca", 0.8753, 0.5449, 0.8285], ["Si", 0.0271, 0.4046, 0.8509], ["O", 0.5116, 0.3684, 0.7121], ["Si", 0.3363, 0.1482, 0.6452], ["Si", 0.4171, 0.8202, 0.6309], ["O", 0.8046, 0.1418, 0.9651], ["O", 0.5396, 0.1316, 0.7417], ["O", 0.9963, 0.4912, 0.9636], ["O", 0.3045, 0.8236, 0.653]]}, "definitions": "The barrier for holes is the channel's valence edge less the insulator's, and that for electrons is the insulator's conduction edge less the channel's. By our own rule, the glass's valence edge passes over one filled level for every 20 anions, which in oxides usually puts it 0.2 to 0.7 eV under the highest, and with nitrogen can put it further. Its conduction edge passes over up to as many empty levels that are spread over fewer than ten atoms.", "run_times": ["r²SCAN and HSE06 on the channel's crystal (8 atoms): 8 s on 16 vCPUs (Intel Xeon).", "melt, quench and vibrations of the glass with PET-MAD, 6 runs (116 atoms): 1,632 to 4,626 s each on 4 vCPUs (AMD EPYC, Intel Xeon).", "r²SCAN relaxation of the glass in the DFT code, 6 runs (116 atoms): 121 to 606 s each on 16 vCPUs (AMD EPYC, Intel Xeon).", "levels of the glass in the DFT code, once with HSE06 and twice with dielectric-dependent PBE0, 6 runs (116 atoms): 192 to 542 s each on 16 vCPUs (AMD EPYC, Intel Xeon).", "melt and quench of the insulator on the channel with PET-MAD, 10 runs (290 atoms): 1,148 to 2,183 s each on 16 vCPUs (AMD EPYC, Intel Xeon).", "r²SCAN relaxation of the stack in the DFT code, 10 runs (386 atoms): 177 to 336 s each on 16 vCPUs (AMD EPYC, Intel Xeon)."]}